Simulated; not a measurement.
{"formula": "Fe3RhPd4", "space_group": "Pmma", "property": "electric field gradients and quadrupole couplings", "method": {"name": "r²SCAN", "program": "our DFT code", "known_error": "In our tests on 74 crystals, none a known magnet or with a U, 83 quadrupole couplings lay typically 10% from the measured ones, but small ones can be far off, and in four salts with nearly degenerate d orbitals Fe's Mössbauer splittings were mostly 1.6 to 3 times too large."}, "notes": ["The gradients are for atoms at rest. Vzz is the tensor's principal value of largest size. A coupling is the size of eQVzz/h, for the isotope's tabulated quadrupole moment Q (Stone, IAEA, INDC(NDS)-0833, 2021). A site's number counts its element's sites in the structure's order.", "The gradients are those of the magnetic state, whose order, uneven filling of the orbitals or slight distortion can give a site a gradient or an asymmetry that the structure's symmetry forbids. Where it makes a site's atoms differ, the largest is given. An NQR line leaves out the hyperfine field of that order, which would split it.", "The remaining notes are on the crystal's structure and ground state.", "r²SCAN puts the magnetic metals Cr, Fe and Co too low in energy beside many of their compounds, so one that has been made can seem unstable, most of all where that element is among its competing phases.", "r²SCAN can give a metal moments that are too large, or that the real one lacks, and can choose the wrong order."], "caution": "Some of these results are doubtful; see the notes after them.", "values": {"sites": {"Fe1": {"Vzz_1e21_V_per_m2": -2.67, "asymmetry": 0.24}, "Fe2": {"Vzz_1e21_V_per_m2": -3.02, "asymmetry": 0.7}, "Fe3": {"Vzz_1e21_V_per_m2": -2.18, "asymmetry": 0.1}, "Rh": {"Vzz_1e21_V_per_m2": -3.67, "asymmetry": 0.48}, "Pd1": {"Vzz_1e21_V_per_m2": 2.26, "asymmetry": 0.18, "Vzz_axis": "at 90° to its shortest bond (to Pd)", "isotope": "105Pd", "quadrupole_coupling_size_MHz": 36.1, "highest_NQR_line_MHz": 10.8}, "Pd2": {"Vzz_1e21_V_per_m2": 1.88, "asymmetry": 0.75, "Vzz_axis": "at 35° to its shortest bond (to Fe)", "isotope": "105Pd", "quadrupole_coupling_size_MHz": 30.1, "highest_NQR_line_MHz": 8.29}}}, "structure": {"cell": {"a": 8.806, "b": 5.384, "c": 4.696}, "sites": [["Fe", "2a", 0, 0, 0], ["Fe", "2e", 0.25, 0, 0.328], ["Fe", "2f", 0.25, 0.5, 0.3192], ["Rh", "2b", 0, 0.5, 0], ["Pd", "4h", 0, 0.2481, 0.5], ["Pd", "4k", 0.25, 0.2495, 0.8353]], "relaxed_in": "r²SCAN", "starting_structure": "a calculated one from the Alexandria database"}, "ground_state": {"method": "r²SCAN", "program": "our DFT code", "energy_above_hull_meV_per_atom": 84, "magnetic_order": "ferromagnetic"}, "notes_on_the_results": {"notes": ["By Löwdin's projections, Pd1's d orbitals hold 9.32 electrons, and dxy + dx²−y² − (dxz + dyz)/2 − dz² is −0.01, with z along the axis of Vzz; Pd2's d orbitals hold 9.31 electrons, and dxy + dx²−y² − (dxz + dyz)/2 − dz² is −0.02, with z along the axis of Vzz. These counts move charge from anions to cations, so they compare only between sites with like neighbours, and to about 0.03 electron. A positive imbalance makes Vzz more positive, but uneven p orbitals, which aren't counted, often outweigh it.", "The gradient at Pd1 and Pd2 is what is left of large parts that cancel. In our repeats of gradients over 0.3 × 10²¹ V/m² that passed our other checks, our DFT code's and VASP's sizes differed by over a quarter at 3 of 36 sites of Pd and 12 of 55 of Pt.", "At Fe1, Fe2, Fe3 and Rh, a coarser mesh of k-points may change the gradient by up to a quarter, or by 0.04 × 10²¹ V/m² where it is small.", "The remaining notes are on the crystal's structure and ground state.", "The ground state leaves out spin–orbit coupling, which is strong on Rh, and can change or remove the moments, and with them the order and any gap."]}, "run_times": {"this_property": ["Our DFT code, r²SCAN single point with electric field gradients, 2 runs (16 atoms, spin-polarised): 78 s (392 k-points) and 2.2 min (840 k-points) on 16 vCPUs (Intel Xeon).", "Our DFT code, r²SCAN single point (16 atoms, 392 k-points, spin-polarised): 88 s on 16 vCPUs (Intel Xeon).", "Together these used 80 vCPU-minutes."]}}